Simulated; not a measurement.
{"formula": "GaV4Te4Se4", "space_group": "F-43m", "property": "magnetic ordering temperature, exchange couplings and magnons", "method": {"name": "r²SCAN fit to collinear orders' energies, with a classical Monte Carlo", "program": "The DFT code and UppASD 6.0.2", "known_error": "On insulators in our tests, it came within a quarter of the measured ordering temperature for 8 of 17, and was mostly too high."}, "notes": ["The magnons are from linear spin-wave theory without anisotropy.", "The Curie–Weiss temperature is much rougher than an ordering temperature, and can have the wrong sign where couplings compete.", "A coupling's neighbours are the number of such pairs that an atom of its first site has, on average.", "With the same couplings, quantum spins S would have mean-field and Curie–Weiss temperatures (S + 1)/S times as large as these classical ones.", "The values leave out spin–orbit coupling.", "The remaining notes are on the crystal's structure and ground state.", "r²SCAN can choose the wrong magnetic order, or give one to a crystal that really has none."], "caution": "The crystal's structure or ground state is in some doubt; see the notes after the results.", "values": {"curie_temperature_K": 143, "mean_field_temperature_K": 689, "curie_weiss_temperature_K": 689, "model_keeps_the_order": true, "magnon_bandwidth_meV": 386, "spin_wave_stiffness_meV_Å2": 179, "exchange_stiffness_pJ_per_m": 1.2, "mean_spins_with_what_they_induce_μB": {"V": 1.3}, "chief_couplings": [{"pair": "V–V", "distance_Å": 3.0, "neighbours": 3, "J_meV": 55.1}, {"pair": "V–V", "distance_Å": 4.6, "neighbours": 3, "J_meV": 6.0}, {"pair": "V–V", "distance_Å": 6.63, "neighbours": 12, "J_meV": -0.43}]}, "structure": {"cell": {"a": 10.748}, "sites": [["Ga", "4a", 0, 0, 0], ["V", "16e", 0.4014, 0.4014, 0.4014], ["Te", "16e", 0.1373, 0.1373, 0.1373], ["Se", "16e", 0.6257, 0.6257, 0.6257]], "relaxed_in": "r²SCAN", "starting_structure": "a calculated one, made by putting other elements into a structure from the Materials Project or the Crystallography Open Database and relaxing it with the learned potential PET-OMat"}, "ground_state": {"method": "r²SCAN", "program": "dft", "energy_above_hull_meV_per_atom": 36, "magnetic_order": "ferromagnetic"}, "notes_on_the_results": {"notes": ["The couplings are from the energies of collinear orders, with the relaxed crystal held. 9 runs were made, in cells of up to 26 atoms, of which 1 is left out, for moments that changed their sizes or directions. The k-meshes have 32 to 64 points.", "They are fitted to E = −Σ J e·e over pairs of unit vectors, so a positive J favours parallel spins. There are 3 couplings, out to 6.6 Å, which take in those of longer bonds. The fit misses the energies by 0.47 meV per spin, where those energies span 120 meV per spin.", "All of one atom's couplings add up to: V +178 meV.", "In the model this order is stable against every small turn, so no spiral, canting or other order lies lower.", "The remaining notes are on the crystal's structure and ground state.", "Without a U, the gap in r²SCAN of a compound with moments on an open d shell can be several times too narrow."]}, "run_times": {"this_property": ["r²SCAN single point, 2 runs (13 atoms, 4×4×4 k-mesh, spin-polarised): 21 to 51 s each on 4 vCPUs (AMD EPYC).", "r²SCAN single point, 7 runs (26 atoms, spin-polarised): from 14 s to 1.7 min (both of those: 36 k-points) on 16 vCPUs (AMD EPYC), summing to 3.4 min.", "UppASD, classical Heisenberg Monte Carlo temperature scan with the model's ground state and spin waves (4 spins and 36 couplings per cell, supercells of some thousands of spins): 19 s on 16 vCPUs (AMD EPYC).", "Together these used 64 vCPU-minutes."]}}